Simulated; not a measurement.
{"formula": "V5Cr3", "space_group": "P4/mmm", "property": "electric field gradients and quadrupole couplings", "method": {"name": "r²SCAN", "program": "dft", "known_error": "In our tests on 74 crystals, none a known magnet or with a U, 83 quadrupole couplings lay typically 10% from the measured ones, but small ones can be far off, and in four salts with nearly degenerate d orbitals Fe's Mössbauer splittings were mostly 1.6 to 3 times too large."}, "notes": ["The gradients are for atoms at rest. Vzz is the tensor's principal value of largest size. A coupling is the size of eQVzz/h, for the isotope's tabulated quadrupole moment Q (Stone, IAEA, INDC(NDS)-0833, 2021). A site's number counts its element's sites in the structure's order.", "The gradients are those of the magnetic state, whose order, uneven filling of the orbitals or slight distortion can give a site a gradient or an asymmetry that the structure's symmetry forbids. Where it makes a site's atoms differ, the largest is given. An NQR line leaves out the hyperfine field of that order, which would split it.", "The remaining notes are on the crystal's structure and ground state.", "r²SCAN puts the magnetic metals Cr, Fe and Co too low in energy beside many of their compounds, so one that has been made can seem unstable, most of all where that element is among its competing phases.", "r²SCAN can give a metal moments that are too large, or that the real one lacks, and can choose the wrong order."], "caution": "Some of these results are doubtful; see the notes after them.", "structure": {"cell": {"a": 2.926, "c": 11.807}, "sites": [["V", "1a", 0, 0, 0], ["V", "2g", 0, 0, 0.2452], ["V", "2h", 0.5, 0.5, 0.3784], ["Cr", "1b", 0, 0, 0.5], ["Cr", "2h", 0.5, 0.5, 0.1249]], "relaxed_in": "r²SCAN", "starting_structure": "a calculated one from the Open Quantum Materials Database"}, "values": {"sites": {"V1": {"Vzz_1e21_V_per_m2": -0.59, "asymmetry": 0.0, "Vzz_axis": "along c", "isotope": "51V", "quadrupole_coupling_size_MHz": 0.746, "highest_NQR_line_MHz": 0.16}, "V2": {"Vzz_1e21_V_per_m2": 0.17, "asymmetry": 0.0, "Vzz_axis": "along c", "isotope": "51V", "quadrupole_coupling_size_MHz": 0.214, "highest_NQR_line_MHz": 0.046}, "V3": {"Vzz_1e21_V_per_m2": -0.26, "asymmetry": 0.0, "Vzz_axis": "along c", "isotope": "51V", "quadrupole_coupling_size_MHz": 0.321, "highest_NQR_line_MHz": 0.069}, "Cr1": {"Vzz_1e21_V_per_m2": 0.24, "asymmetry": 0.0, "isotope": "53Cr", "quadrupole_coupling_size_MHz": 0.876, "highest_NQR_line_MHz": 0.438}, "Cr2": {"Vzz_1e21_V_per_m2": 0.29, "asymmetry": 0.0, "isotope": "53Cr", "quadrupole_coupling_size_MHz": 1.04, "highest_NQR_line_MHz": 0.519}}}, "ground_state": {"method": "r²SCAN", "program": "dft", "energy_above_hull_meV_per_atom": 20, "magnetic_order": "ferrimagnetic"}, "notes_on_the_results": {"notes": ["At V2, a coarser mesh of k-points changes the gradient by 10%.", "At V3, a coarser mesh of k-points changes the gradient by 13%.", "By Löwdin's projections, V1's d orbitals hold 3.93 electrons, and dxy + dx²−y² − (dxz + dyz)/2 − dz² is 0.00, with z along the axis of Vzz; V2's d orbitals hold 3.99 electrons, and dxy + dx²−y² − (dxz + dyz)/2 − dz² is −0.01, with z along the axis of Vzz; V3's d orbitals hold 3.98 electrons, and dxy + dx²−y² − (dxz + dyz)/2 − dz² is −0.01, with z along the axis of Vzz. These counts move charge from anions to cations, so they compare only between sites with like neighbours, and to about 0.03 electron. A positive imbalance makes Vzz more positive, but uneven p orbitals, which aren't counted, often outweigh it.", "At Cr1 and Cr2, a coarser mesh of k-points may change the gradient by up to a quarter, or by 0.04 × 10²¹ V/m² where it is small."]}, "run_times": {"this_property": ["r²SCAN single point with electric field gradients, 2 runs (8 atoms, spin-polarised): 25 s (1,800 k-points) and 76 s (3,920 k-points) on 16 vCPUs (AMD EPYC).", "r²SCAN single point (8 atoms, 864 k-points, spin-polarised): 82 s on 4 vCPUs (AMD EPYC).", "Together these used 32 vCPU-minutes."]}}